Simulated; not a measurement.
{"formula": "BaAs2P", "space_group": "C2/m", "property": "band gap under pressure", "method": {"name": "r²SCAN+rVV10, from cells of slightly less and more volume with the shape and atoms relaxed, at 0 K", "program": "dft", "known_error": "In our tests of r²SCAN on nine mostly stiff crystals without moments, the gap's dE/d ln V was on average 1.0 eV from the measured one and its dE/dP 7 meV per GPa, though a soft crystal's error per GPa can be many times that."}, "caution": "The crystal's structure or ground state is in some doubt; see the notes after the results.", "values": {"gap_slope_with_pressure_meV_per_GPa": -41.0, "gap_slope_with_log_volume_eV": 1.8, "least_direct_gap_slope_with_log_volume_eV": 2.35, "hydrostatic_bulk_modulus_GPa": 43.9}, "structure": {"cell": {"a": 11.794, "b": 7.95, "c": 4.952, "beta": 113.24}, "sites": [["Ba", "4i", 0.173, 0, 0.3244], ["As", "8j", 0.0922, 0.2627, 0.7281], ["P", "4i", 0.4064, 0, 1.0011]], "relaxed_in": "r²SCAN+rVV10", "starting_structure": "a calculated one, made by putting other elements into a structure from the Materials Project or the Crystallography Open Database and relaxing it with the learned potential PET-OMat"}, "ground_state": {"method": "r²SCAN+rVV10", "program": "dft", "energy_above_hull_meV_per_atom": 11, "band_gap_eV": 0.61, "magnetic_order": "none"}, "notes_on_the_results": {"notes": ["With 2% less and more volume (steps of 0.02 in ln V), and the shape and atoms relaxed, the pressure changes by +0.92 and −0.83 GPa, which is a bulk modulus of 43.9 GPa. Each 1% of volume changes a by 0.38%, b by 0.30% and c by 0.26%, and the angles too.", "The r²SCAN+rVV10 gap changes by −37 meV when squeezed and by +35 meV when stretched, so dE/d ln V is 1.80 eV and dE/dP is −41.0 meV per GPa.", "The least direct gap changes by −49 meV when squeezed and by +45 meV when stretched, so its dE/d ln V is 2.35 eV and its dE/dP is −53.6 meV per GPa.", "The remaining notes are on the crystal's structure and ground state.", "At its size, the gap in r²SCAN+rVV10 is typically 20 to 40% too narrow, by our tests, and can be under half the real one."]}, "run_times": {"this_property": ["r²SCAN+rVV10 relaxation in a fixed cell, 7 runs (8 atoms, 168 k-points): from 7 s (1 step) to 12 s (5 steps) on 16 vCPUs (AMD EPYC), summing to 71 s.", "r²SCAN+rVV10 single point with band energies, 3 runs (8 atoms, 120 k-points, bands at 37 k-points): 16 to 17 s each on 4 vCPUs (AMD EPYC), summing to 49 s.", "Together these used 22 vCPU-minutes."]}}